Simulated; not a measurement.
{"formula": "NbNi4Al", "space_group": "C2/m", "property": "optical response and colour of a metal", "method": {"name": "r²SCAN", "program": "dft", "known_error": "In our tests on 21 metals, its reflectance near 633 nm missed the measured one by 4 percentage points in the median, but by 19 to 28 in copper, TiN and AuAl₂, and in an earlier test by 38 in VN."}, "notes": ["The spectrum is that of independent particles, without local fields or spin–orbit coupling. The free electrons' damping isn't calculated, but taken as 0.1 eV. The transitions between bands are smeared by 0.1 eV, and their lifetimes, which would smooth peaks and dips, are left out.", "A reflectance is a flat surface's at normal incidence, and the colour is that of its mirror reflection in daylight. They and ε are means over polarisations. The film is free-standing and has that mean ε, and the sunlight is AM1.5G. The sphere is far smaller than the wavelength, and a value for a range is a mean over photon energy. The dip is the lowest clear local minimum from 390 to 750 nm, and its place is only rough.", "The lowest plasmon is taken as the first energy at which ε₁ rises through zero with an ε₂ under 2, or under 5 if that zero is sharp. The strongest peak of energy loss can lie far higher. Over 8 eV ε₁ often grazes zero, so the plasmon can be many eV wide, and another zero could have counted. Its energy hasn't been tested against measurement."], "values": {"unscreened_plasma_energy_of_free_electrons_eV": 3.94, "least_unscreened_plasma_energy_over_polarisations_eV": 2.88, "polarisation_of_plasmon_and_onset": "in the direction in which the crystal conducts best", "lowest_plasmon_eV": 16.02, "interband_onset_eV": null, "reflectance_percent": {"450 nm": 55, "550 nm": 48, "633 nm": 47, "650 nm": 46}, "permittivity_at_633_nm": {"ε1": 9.4, "ε2": 18}, "dip_in_reflectance": {"wavelength_nm": 670, "reflectance_percent": 46}, "interband_ε2": {"0.5 eV": 55, "0.75 eV": 37, "1 eV": 31, "1.25 eV": 23, "1.5 eV": 19, "2 eV": 18, "3 eV": 28, "5 eV": 8.3}, "colour_CIELAB": {"L*": 75, "a*": 2, "b*": -6, "C*": 6}, "sunlight_absorbed_by_an_opaque_piece_percent": 45, "daylight_through_a_10_nm_film_percent": 22, "width_of_hyperbolic_range_eV": 0.0, "absorption_of_a_small_sphere_in_water_um2_per_um3": {"400 to 700 nm": 9.1, "700 to 1350 nm": 6.0}, "mean_interband_ε2_from_800_to_2500_nm": 31}, "structure": {"cell": {"a": 4.292, "b": 7.941, "c": 4.3, "beta": 96.35}, "sites": [["Nb", "2a", 0, 0, 0], ["Ni", "4g", 0, 0.3351, 0], ["Ni", "4h", 0, 0.1682, 0.5], ["Al", "2d", 0, 0.5, 0.5]], "relaxed_in": "r²SCAN", "starting_structure": "a calculated one from the Alexandria database"}, "ground_state": {"method": "r²SCAN", "program": "dft", "energy_above_hull_meV_per_atom": 84, "magnetic_order": "none"}, "notes_on_the_results": {"notes": ["The free electrons' plasma energy is 3.94 eV (4.7 at 24° from a, 4.0 at 31° from c and 2.9 along b). The plasmon is given for light polarised in the direction in which the crystal conducts best. That polarisation's ε₁ first rises through zero at 1.65 eV, but with an ε₂ of 15 that is too damped to count as a plasmon. The lowest zero that is sharp, or has little loss, is the plasmon at 16.02 eV.", "Up to 8 eV, the mean ε₂ of the transitions between bands has a local peak of 28 at 2.9 eV. For light polarised in the direction in which the crystal conducts best, the ε₂ of the transitions between bands is already over 1 at 0.3 eV, the lowest energy that is looked at, so no onset is given. A clear window, in which it stays under 1 just above the plasmon, is looked for only where the plasmon lies under 5 eV.", "At 633 nm, depending on the polarisation, the reflectance runs from 44 to 50%, a contrast of 6 points.", "The absorption of a small sphere of it in water has no strong, clear peak between 0.5 and 5 eV, but rises to 62 μm² per μm³ by 5 eV. The sphere's plasmon needs ε₁ near −3.5 and a small ε₂.", "From 0.56 eV to 1.66 eV, ε₁ is negative for one polarisation and positive for another, and that is the widest of several such stretches. But to count as hyperbolic it has to be larger in size than ε₂ in both, and no such range is 0.05 eV wide. Within that stretch it comes nearest at 0.76 eV, where ε is −33 + 45i at 12° from a and 15 + 36i along b."]}, "run_times": {"this_property": ["r²SCAN single point with independent-particle optics (6 atoms, 800 k-points, 200-point k-mesh for the optics, 94 bands, k·p interpolation between the k-points): 76 s on 4 vCPUs (AMD EPYC)."]}}